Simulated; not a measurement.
{"case": "Ga in place of Si at the interface of PtSi(110) on Si(111)", "method": "The results below are calculated by density functional theory, and not measured. Each follows the name of its functional. The learned potential PET-MAD relaxed 299 starting structures. From its lowest and displacements of the best, r²SCAN in our DFT code (PAW, 500 eV, Gaussian smearing of 0.1 eV) relaxed 28 to 0.02 eV/Å on a shifted 3×2 k-mesh, and gave the listed sites' values on 6×4. The slab has a dipole correction. Its two ends are held, at the distance that PET-MAD's relaxation or else the clean cell gave, unless r²SCAN's stress across it was over 0.3 GPa and so reset that. HSE06, also in our DFT code, ran on the whole cell at r²SCAN's structures. Its value is its difference from r²SCAN on 3×2, added to r²SCAN's. Taking that on 2×1 instead moves the energies and shifts that are given by up to 0.03 eV. For 5 of HSE06's sites our DFT code warned that a state with a gap or unpaired electrons might lie lower, which wasn't pursued. Band edges are the bulk crystal's in the same functional, placed in the cell by the potential at its atoms. For the lower density, only each region's lowest site, and any undistorted rival of a distorted one, were relaxed again by r²SCAN in a wider cell, with spin where they had it and values on 3×3. The meshes leave a change of under about 0.03 eV between the densities unresolved. A site has spin only where a moment is given. Nothing has spin–orbit coupling.", "check_against_measurements": "This method failed its check against measurements: r²SCAN missed 14 segregation and partition energies at silicides and germanides by 0.46 eV (root mean square), against 0.28 eV for guessing zero, though nearly all of those rest on one study each and about half weren't at equilibrium. Its shifts at the lowest site missed 22 measured changes in the effective barrier, mostly at unknown densities of dopant, by 0.26 eV, against 0.29 eV for guessing no change, and had the right sign for only 11 of the 15 that were 0.1 eV or more. No measurement tested the segregation energy from the semiconductor's interior, which site is lowest, the barriers themselves, or any value in HSE06 or at the lower density.", "numerical_checks": "In 24 cases at contacts, r²SCAN single points in VASP came within 0.08 eV of our DFT code's for one segregation energy each and any shift, and a finer k-mesh moved those by up to 0.04 eV. A longer search found no lower site for that energy but for a form of Se in Si that only a dense sheet can take. A slab thinner by a fifth moved four dopants' energies at one contact by up to 0.07 eV from the semiconductor's interior and 0.13 eV from the metal's.", "limits": "This is one ordered interface at 0 K, with one dopant atom in each cell. It has no steps, dislocations, vacancies, clusters or second phases, which can dominate a real sample, and nothing tests whether so much of the dopant would dissolve.", "interface": "Calculated figures here are r²SCAN's, unless another method is named. PtSi (MnP type, space group Pnma, with a = 5.61, b = 3.61 and c = 5.95 Å before straining) is laid with its (110) face on Si(111), and its [0 0 1] direction along the semiconductor's [1 0 −1]. The semiconductor has r²SCAN's own lattice, and the contact is strained to fit it, by −2.9% along that direction and −0.1% across it. That leaves it under a mean compression of 2.8 GPa, which a relaxed film lacks. That stress raises a dopant's energy inside the contact by about 0.09 eV for each 5 Å³ that it adds, and does the opposite for one that shrinks the crystal. This orientation was picked because it fits a small cell, and needn't be the one in which a real film grows. Inside the contact, atoms have relaxed 0.09 Å (root mean square) off the strained crystal's sites. The Si ends in a plane of 6 Si. The next plane has 6 Si, and the one over it 5 Pt. At the interface, 3 Si and 1 Pt lie off the contact's own sites, and are counted with it. The bonds from the semiconductor to the contact, up to 1.2 times the sum of the covalent radii, are 6 Si–Si of 2.29 to 2.46 Å. The contact lacks 1 Pt, whose site 3.7 Å over the boundary is empty. The slab has 29 Å of the semiconductor under 16 Å of the contact. The contact's far face is held on the strained crystal's sites, and is bare. Hydrogen closes every bond of the semiconductor's far face. The learned potential PET-MAD searched over where each crystal ends and how the two lie, with single atoms of Pt and Si added or removed, and r²SCAN relaxed 10 of its lowest structures. The lowest of those was taken. Short anneals with that potential then found no lower arrangement of the same atoms, and in r²SCAN another is only 0.17 eV higher. The search may have missed a lower structure, and kept only abrupt ones, so any mixing or further reaction of the two crystals is left out. The structure wasn't compared with a measured one.", "definitions": "The segregation energy is that of the cell with Ga on the lowest site found at the interface, less that with it on the lowest found in one side's interior, both in place of Si. It is negative where the dopant prefers the interface, which reaches from about 4.6 Å under the boundary to 3.6 Å over it. The boundary is the height at which Si, below, meets PtSi. The energies in sites count from that lowest site at the interface. Every cell is neutral and has one dopant, so in an interior too the dopants form a sheet. Its carriers can pass to the other side, 1 to 2 nm away, so that reference isn't a bulk crystal's at a set Fermi level. The shift is the doped cell's barrier for electrons less the clean cell's, from the electrostatic potential at the deep atoms of each side, so that it includes any band bending in the first 1 to 2 nm. The barrier for holes changes by as much the other way. A barrier lies between the Fermi level and a band edge of bulk Si, and is negative where the Fermi level is in that band. Ga was also tried in place of Pt or as an interstitial, with DFT only where the potential put that near the lowest. Sites that replace different atoms are compared at the chemical potentials that the crystals Si and PtSi set.", "warnings": ["Some of these results are doubtful; see the notes after them."], "dopant_density_in_1e14_per_cm2": 1.3, "segregation_energy_eV": {"from the interior of Si": {"r2SCAN": -1.2, "HSE06": -1.48}, "from the interior of PtSi": {"r2SCAN": -0.14, "HSE06": -0.12}}, "electron_barrier_shift_eV": {"r2SCAN": 0.07, "HSE06": 0.09}, "lowest_site_at_the_interface": {"relaxed_in": "r2SCAN", "place": "the first atomic layer of PtSi", "sort": "in place of Si", "height_over_the_boundary_A": 1.3, "neighbours": "3 Si at 2.50 to 2.71 Å and 3 Pt at 2.62 to 2.87 Å", "replaces_atom": 126}, "partition_energy_eV": {"inside PtSi less inside Si": {"r2SCAN": -1.07, "HSE06": -1.36}}, "barriers_eV": {"r2SCAN": {"clean": {"for electrons": 0.39, "for holes": 0.38}, "doped": {"for electrons": 0.46, "for holes": 0.31}}, "HSE06": {"clean": {"for electrons": 0.56, "for holes": 0.59}, "doped": {"for electrons": 0.65, "for holes": 0.5}}}, "at_a_lower_density_in_r2SCAN": {"dopant_density_in_1e14_per_cm2": 0.65, "segregation_energy_eV": {"from the interior of Si": -1.15, "from the interior of PtSi": -0.12}, "electron_barrier_shift_eV": 0.04, "neighbours_at_the_interface": "3 Si at 2.49 to 2.70 Å and 3 Pt at 2.62 to 2.89 Å"}, "sites": [{"relaxed_in": "r2SCAN", "place": "the interior of Si", "sort": "in place of Si", "height_over_the_boundary_A": -14.5, "neighbours": "4 Si at 2.38 to 2.39 Å", "replaces_atom": 52, "counts_as_the_interface": false, "energy_eV": {"r2SCAN": 1.2, "HSE06": 1.48}, "raises_the_upper_ends_levels_against_the_lowers_by_eV": {"r2SCAN": -0.44}}, {"relaxed_in": "r2SCAN", "place": "the sixth atomic layer of Si", "sort": "in place of Si", "height_over_the_boundary_A": -8.2, "neighbours": "4 Si at 2.38 to 2.39 Å", "replaces_atom": 89, "counts_as_the_interface": false, "energy_eV": {"r2SCAN": 1.13}, "raises_the_upper_ends_levels_against_the_lowers_by_eV": {"r2SCAN": -0.4}}, {"relaxed_in": "r2SCAN", "place": "the third atomic layer of Si", "sort": "in place of Si", "height_over_the_boundary_A": -4.2, "neighbours": "4 Si at 2.39 to 2.44 Å", "replaces_atom": 114, "counts_as_the_interface": true, "energy_eV": {"r2SCAN": 0.95, "HSE06": 1.14}, "electron_barrier_shift_eV": {"r2SCAN": 0.37, "HSE06": 0.57}}, {"relaxed_in": "r2SCAN", "place": "the first atomic layer of Si", "sort": "in place of Si", "height_over_the_boundary_A": -0.9, "neighbours": "4 Si at 2.40 to 2.53 Å", "replaces_atom": 125, "counts_as_the_interface": true, "energy_eV": {"r2SCAN": 0.55}, "electron_barrier_shift_eV": {"r2SCAN": 0.3}}, {"relaxed_in": "r2SCAN", "place": "the first atomic layer of PtSi", "sort": "in place of Si", "height_over_the_boundary_A": 1.2, "neighbours": "1 Si at 2.43 Å and 3 Pt at 2.57 to 2.65 Å", "replaces_atom": 117, "counts_as_the_interface": true, "energy_eV": {"r2SCAN": 0.05, "HSE06": 0.05}, "electron_barrier_shift_eV": {"r2SCAN": 0.09, "HSE06": 0.11}}, {"relaxed_in": "r2SCAN", "place": "the first atomic layer of PtSi", "sort": "in place of Si", "height_over_the_boundary_A": 1.3, "neighbours": "3 Si at 2.50 to 2.71 Å and 3 Pt at 2.62 to 2.87 Å", "replaces_atom": 126, "counts_as_the_interface": true, "energy_eV": {"r2SCAN": 0.0, "HSE06": 0.0}, "electron_barrier_shift_eV": {"r2SCAN": 0.07, "HSE06": 0.09}}, {"relaxed_in": "r2SCAN", "place": "the third atomic layer of PtSi", "sort": "in place of Si", "height_over_the_boundary_A": 3.1, "neighbours": "1 Si at 2.43 Å and 4 Pt at 2.46 to 2.61 Å", "replaces_atom": 154, "counts_as_the_interface": true, "energy_eV": {"r2SCAN": 0.25}, "electron_barrier_shift_eV": {"r2SCAN": 0.01}}, {"relaxed_in": "r2SCAN", "place": "the third atomic layer of PtSi", "sort": "in place of Si", "height_over_the_boundary_A": 3.2, "neighbours": "5 Pt at 2.53 to 2.63 Å", "replaces_atom": 137, "counts_as_the_interface": true, "energy_eV": {"r2SCAN": 0.23}, "electron_barrier_shift_eV": {"r2SCAN": 0.05}}, {"relaxed_in": "r2SCAN", "place": "the interior of PtSi", "sort": "in place of Si", "height_over_the_boundary_A": 7.3, "neighbours": "6 Pt at 2.51 to 2.77 Å", "replaces_atom": 145, "counts_as_the_interface": false, "energy_eV": {"r2SCAN": 0.14, "HSE06": 0.12}}, {"relaxed_in": "r2SCAN", "place": "the interior of PtSi", "sort": "in place of Si", "height_over_the_boundary_A": 7.8, "neighbours": "6 Pt at 2.48 to 2.71 Å", "replaces_atom": 194, "counts_as_the_interface": false, "energy_eV": {"r2SCAN": 0.15}}], "change_in_an_electrons_potential_energy": {"about": "In r²SCAN, with the dopant on that lowest site: the median over the other atoms in slices of 4 Å, against the deep atoms of Si.", "height_over_the_boundary_A": [-30, -27, -23, -18, -14, -10, -6, -2, 2, 6, 10, 14, 16], "eV": [0.0, 0.0, 0.0, 0.0, 0.0, 0.0, 0.0, -0.01, -0.05, -0.07, -0.07, -0.07, -0.07]}, "structures": {"about": "Cartesian positions in Å, both relaxed in r²SCAN. The doped one has the lowest site at the interface, and began from PET-MAD's relaxed structure. Atoms count from 1.", "cell": [[0.0, 6.6678, 0.0], [-11.5489, 0.0, 0.0], [0.0, 0.0, 61.2814]], "boundary_z": 38.18, "held_atoms": [1, 2, 8, 9, 15, 16, 22, 23, 29, 30, 36, 37, 43, 44, 45, 46, 47, 48, 179, 180, 181, 182, 183, 184, 185, 203, 204, 205, 206, 207, 208, 209], "clean": ["Si -3.852 2.207 7.995", "Si -1.927 3.318 8.755", "Si -1.927 3.312 11.110", "Si -0.002 4.423 11.896", "Si -0.003 4.419 14.253", "Si -9.627 5.529 15.039", "Si -9.627 5.525 17.397", "Si -5.777 5.540 7.995", "Si -3.852 6.652 8.755", "Si -3.852 6.646 11.109", "Si -1.927 1.089 11.896", "Si -1.927 1.085 14.253", "Si -0.003 2.195 15.039", "Si -0.003 2.191 17.397", "Si -0.002 2.207 7.995", "Si -9.627 3.318 8.755", "Si -9.627 3.312 11.110", "Si -7.702 4.423 11.896", "Si -7.702 4.419 14.253", "Si -5.777 5.529 15.039", "Si -5.777 5.525 17.396", "Si -1.927 5.540 7.995", "Si -0.002 6.652 8.755", "Si -0.002 6.646 11.110", "Si -9.627 1.089 11.896", "Si -9.627 1.085 14.253", "Si -7.702 2.195 15.039", "Si -7.702 2.191 17.397", "Si -7.702 2.207 7.995", "Si -5.777 3.318 8.755", "Si -5.777 3.312 11.109", "Si -3.852 4.423 11.896", "Si -3.852 4.419 14.253", "Si -1.927 5.529 15.039", "Si -1.928 5.524 17.397", "Si -9.627 5.540 7.995", "Si -7.702 6.652 8.755", "Si -7.702 6.646 11.109", "Si -5.777 1.089 11.896", "Si -5.777 1.085 14.253", "Si -3.852 2.195 15.040", "Si -3.852 2.191 17.397", "H -3.852 2.207 6.500", "H -5.777 5.540 6.500", "H -0.002 2.207 6.500", "H -1.927 5.540 6.500", "H -7.702 2.207 6.500", "H -9.627 5.540 6.500", "Si -7.702 6.635 18.183", "Si -7.702 6.631 20.540", "Si -5.777 1.074 21.326", "Si -5.777 1.070 23.684", "Si -3.851 2.179 24.472", "Si -3.851 2.175 26.831", "Si -1.925 3.284 27.621", "Si -1.924 3.279 29.981", "Si 0.004 4.394 30.771", "Si -11.539 4.393 33.133", "Si -9.615 5.519 33.952", "Si -9.627 3.301 18.183", "Si -9.627 3.297 20.540", "Si -7.703 4.408 21.327", "Si -7.704 4.404 23.685", "Si -5.777 5.514 24.467", "Si -5.777 5.509 26.823", "Si -3.851 6.616 27.610", "Si -3.850 6.608 29.966", "Si -1.942 1.057 30.776", "Si -1.953 1.049 33.141", "Si 0.000 2.147 33.860", "Si -3.852 6.635 18.182", "Si -3.853 6.630 20.540", "Si -1.928 1.072 21.326", "Si -1.929 1.067 23.684", "Si -0.005 2.177 24.469", "Si -0.006 2.171 26.826", "Si -9.632 3.282 27.608", "Si -9.634 3.276 29.962", "Si -7.717 4.388 30.742", "Si -7.726 4.386 33.095", "Si -5.800 5.490 33.830", "Si -5.777 3.302 18.183", "Si -5.777 3.298 20.541", "Si -3.852 4.407 21.327", "Si -3.851 4.403 23.685", "Si -1.926 5.512 24.473", "Si -1.924 5.507 26.831", "Si -0.005 6.621 27.628", "Si -0.005 6.619 29.991", "Si -9.616 1.056 30.761", "Si -9.601 1.056 33.121", "Si -7.660 2.169 33.891", "Si -0.003 6.635 18.183", "Si -0.003 6.630 20.540", "Si -9.628 1.073 21.326", "Si -9.628 1.068 23.683", "Si -7.704 2.179 24.467", "Si -7.705 2.174 26.823", "Si -5.781 3.285 27.606", "Si -5.785 3.281 29.960", "Si -3.858 4.380 30.748", "Si -3.864 4.368 33.101", "Si -1.943 5.473 33.883", "Si -1.927 3.301 18.183", "Si -1.927 3.296 20.541", "Si -0.003 4.407 21.327", "Si -0.002 4.402 23.685", "Si -9.629 5.514 24.474", "Si -9.629 5.510 26.834", "Si -7.700 6.620 27.612", "Si -7.696 6.616 29.969", "Si -5.766 1.061 30.747", "Si -5.752 1.060 33.101", "Si -3.867 2.178 33.982", "Si -9.608 5.521 36.344", "Si -7.639 -0.007 37.115", "Si -6.951 -0.052 39.418", "Si -0.013 2.095 36.195", "Si -9.594 3.217 36.851", "Si -9.608 3.187 39.135", "Si -5.817 5.487 36.163", "Si -3.903 6.565 36.942", "Si -4.335 6.084 39.184", "Si -7.605 2.176 36.253", "Si -5.792 3.370 37.217", "Si -5.982 4.201 39.527", "Si -1.959 5.430 36.228", "Si -0.075 6.554 37.040", "Si -0.489 6.509 39.362", "Si -3.883 2.185 36.387", "Si -1.878 3.214 37.075", "Si -1.465 3.092 39.383", "Pt -2.300 5.265 40.411", "Pt -11.103 1.701 40.481", "Pt -11.180 4.496 40.274", "Pt -1.723 0.755 42.190", "Si -10.027 6.392 41.382", "Si -0.925 4.777 42.452", "Si -3.075 2.366 40.935", "Pt -2.536 3.163 43.430", "Pt -11.073 6.275 43.600", "Pt -10.482 2.125 44.845", "Pt -1.793 5.397 45.136", "Si -9.821 4.526 44.544", "Si -1.192 2.918 45.481", "Si -3.062 0.546 44.104", "Si -0.095 2.467 42.759", "Pt -8.281 4.800 40.372", "Pt -5.227 1.336 40.470", "Pt -4.718 3.984 41.656", "Pt -7.609 0.552 41.910", "Si -3.901 6.458 41.647", "Si -6.941 4.788 42.402", "Si -8.968 2.427 41.285", "Pt -8.206 3.086 43.467", "Pt -5.358 6.225 43.523", "Pt -4.724 2.067 44.913", "Pt -7.555 5.384 45.150", "Si -4.067 4.538 44.557", "Si -6.956 2.919 45.561", "Si -8.841 0.473 44.016", "Si -5.951 2.148 42.805", "Pt -2.478 1.158 46.547", "Pt -11.125 4.328 46.629", "Pt -10.481 0.140 48.031", "Pt -1.800 3.454 48.199", "Si -9.838 2.607 47.628", "Si -1.174 0.973 48.625", "Si -3.079 5.241 47.151", "Si -0.178 0.328 45.985", "Pt -2.472 5.855 49.625", "Pt -11.104 2.452 49.676", "Pt -10.495 4.821 51.179", "Pt -1.780 1.503 51.172", "Si -9.821 0.681 50.695", "Si -1.231 5.729 51.818", "Si -3.085 3.313 50.243", "Si -0.193 5.005 49.117", "Pt -2.461 3.920 52.719", "Pt -11.122 0.528 52.673", "Pt -10.461 2.881 54.221", "Pt -1.799 6.273 54.267", "Si -9.849 5.413 53.706", "Si -1.187 3.741 54.781", "Si -3.072 1.388 53.234", "Si -0.204 3.002 52.306", "Pt -8.269 1.156 46.547", "Pt -5.337 4.373 46.639", "Pt -4.711 0.131 48.035", "Pt -7.574 3.476 48.182", "Si -4.054 2.616 47.614", "Si -6.973 0.978 48.618", "Si -8.885 5.240 47.133", "Si -5.983 0.302 45.994", "Pt -8.251 5.853 49.632", "Pt -5.331 2.438 49.654", "Pt -4.718 4.812 51.173", "Pt -7.555 1.508 51.166", "Si -4.046 0.677 50.688", "Si -7.005 5.729 51.817", "Si -8.861 3.320 50.239", "Si -5.976 5.006 49.134", "Pt -8.235 3.920 52.719", "Pt -5.348 0.528 52.673", "Pt -4.686 2.881 54.221", "Pt -7.574 6.273 54.267", "Si -4.074 5.413 53.706", "Si -6.962 3.741 54.781", "Si -8.847 1.388 53.234", "Si -5.978 3.001 52.304"], "doped": ["Si -3.852 2.207 7.968", "Si -1.927 3.318 8.728", "Si -1.926 3.308 11.083", "Si -0.001 4.418 11.870", "Si 0.000 4.409 14.227", "Si -9.624 5.519 15.013", "Si -9.623 5.511 17.371", "Si -5.777 5.540 7.968", "Si -3.852 6.652 8.727", "Si -3.851 6.642 11.082", "Si -1.926 1.084 11.870", "Si -1.925 1.075 14.227", "Si 0.000 2.185 15.013", "Si 0.001 2.176 17.370", "Si -0.002 2.207 7.968", "Si -9.626 3.318 8.728", "Si -9.625 3.308 11.083", "Si -7.700 4.418 11.870", "Si -7.699 4.409 14.227", "Si -5.775 5.519 15.013", "Si -5.774 5.511 17.370", "Si -1.927 5.540 7.968", "Si -0.002 6.652 8.728", "Si -0.001 6.642 11.083", "Si -9.625 1.084 11.870", "Si -9.624 1.075 14.227", "Si -7.699 2.185 15.013", "Si -7.698 2.177 17.370", "Si -7.702 2.207 7.968", "Si -5.777 3.318 8.728", "Si -5.776 3.308 11.083", "Si -3.851 4.418 11.870", "Si -3.850 4.409 14.226", "Si -1.925 5.519 15.013", "Si -1.924 5.510 17.370", "Si -9.626 5.540 7.968", "Si -7.702 6.652 8.727", "Si -7.700 6.642 11.082", "Si -5.776 1.084 11.869", "Si -5.775 1.075 14.226", "Si -3.850 2.185 15.013", "Si -3.849 2.177 17.371", "H -3.852 2.207 6.473", "H -5.777 5.540 6.473", "H -0.002 2.207 6.473", "H -1.927 5.540 6.473", "H -7.701 2.207 6.473", "H -9.626 5.540 6.473", "Si -7.698 6.620 18.157", "Si -7.697 6.612 20.514", "Si -5.772 1.055 21.301", "Si -5.771 1.047 23.658", "Si -3.845 2.156 24.447", "Si -3.844 2.148 26.806", "Si -1.916 3.256 27.595", "Si -1.913 3.247 29.956", "Si 0.014 4.362 30.750", "Si -11.528 4.358 33.115", "Si -9.605 5.485 33.937", "Si -9.623 3.286 18.156", "Si -9.622 3.278 20.514", "Si -7.698 4.388 21.301", "Si -7.697 4.380 23.659", "Si -5.771 5.490 24.441", "Si -5.770 5.482 26.798", "Si -3.843 6.589 27.584", "Si -3.841 6.578 29.939", "Si -1.928 1.023 30.745", "Si -1.935 1.012 33.108", "Si 0.011 2.113 33.844", "Si -3.849 6.620 18.156", "Si -3.848 6.612 20.514", "Si -1.923 1.053 21.300", "Si -1.923 1.044 23.658", "Si 0.002 2.153 24.443", "Si 0.002 2.144 26.800", "Si -9.624 3.254 27.584", "Si -9.625 3.245 29.940", "Si -7.708 4.356 30.724", "Si -7.715 4.348 33.080", "Si -5.785 5.456 33.807", "Si -5.774 3.287 18.157", "Si -5.773 3.279 20.515", "Si -3.847 4.388 21.301", "Si -3.845 4.379 23.659", "Si -1.920 5.488 24.446", "Si -1.917 5.479 26.804", "Si 0.004 6.591 27.598", "Si 0.005 6.584 29.961", "Si -9.610 1.023 30.734", "Si -9.597 1.017 33.093", "Si -7.659 2.124 33.867", "Si 0.001 6.620 18.156", "Si 0.001 6.611 20.514", "Si -9.622 1.053 21.300", "Si -9.622 1.045 23.657", "Si -7.697 2.155 24.442", "Si -7.698 2.146 26.799", "Si -5.774 3.258 27.582", "Si -5.776 3.251 29.937", "Si -3.847 4.350 30.719", "Si -3.852 4.335 33.072", "Si -1.933 5.440 33.863", "Si -1.924 3.286 18.157", "Si -1.923 3.278 20.514", "Si 0.002 4.387 21.301", "Si 0.004 4.378 23.658", "Si -9.622 5.490 24.447", "Si -9.621 5.481 26.806", "Si -7.693 6.590 27.587", "Si -7.689 6.582 29.944", "Si -5.759 1.029 30.718", "Si -5.746 1.023 33.071", "Si -3.850 2.137 33.931", "Si -9.593 5.487 36.333", "Si -7.614 -0.063 37.114", "Si -6.914 -0.156 39.430", "Si 0.000 2.067 36.184", "Si -9.578 3.184 36.847", "Si -9.612 3.231 39.135", "Si -5.800 5.441 36.140", "Si -3.891 6.537 36.924", "Si -4.375 6.140 39.173", "Si -7.601 2.117 36.228", "Si -5.771 3.299 37.137", "Ga -5.998 4.001 39.523", "Si -1.950 5.400 36.212", "Si -0.066 6.525 37.026", "Si -0.519 6.514 39.346", "Si -3.865 2.140 36.322", "Si -1.877 3.181 37.045", "Si -1.490 3.081 39.360", "Pt -2.348 5.267 40.402", "Pt -11.131 1.707 40.475", "Pt -11.240 4.496 40.257", "Pt -1.744 0.758 42.178", "Si -10.082 6.401 41.389", "Si -0.945 4.801 42.437", "Si -3.101 2.395 40.928", "Pt -2.497 3.157 43.458", "Pt -11.096 6.286 43.606", "Pt -10.475 2.136 44.846", "Pt -1.799 5.405 45.152", "Si -9.826 4.536 44.535", "Si -1.183 2.919 45.499", "Si -3.060 0.541 44.103", "Si -0.106 2.466 42.764", "Pt -8.394 4.850 40.474", "Pt -5.259 1.398 40.468", "Pt -4.682 3.990 41.793", "Pt -7.617 0.579 41.932", "Si -3.927 6.489 41.629", "Si -6.927 4.800 42.372", "Si -8.994 2.423 41.267", "Pt -8.216 3.106 43.435", "Pt -5.363 6.247 43.525", "Pt -4.720 2.061 44.917", "Pt -7.560 5.384 45.146", "Si -4.066 4.538 44.550", "Si -6.962 2.922 45.536", "Si -8.855 0.476 44.019", "Si -5.963 2.153 42.822", "Pt -2.474 1.161 46.555", "Pt -11.124 4.338 46.631", "Pt -10.477 0.144 48.034", "Pt -1.801 3.456 48.198", "Si -9.836 2.613 47.626", "Si -1.174 0.973 48.629", "Si -3.089 5.238 47.153", "Si -0.176 0.334 45.989", "Pt -2.474 5.861 49.628", "Pt -11.104 2.453 49.677", "Pt -10.494 4.822 51.173", "Pt -1.782 1.505 51.176", "Si -9.820 0.683 50.695", "Si -1.230 5.728 51.815", "Si -3.085 3.314 50.242", "Si -0.196 5.007 49.115", "Pt -2.461 3.920 52.719", "Pt -11.122 0.528 52.674", "Pt -10.461 2.881 54.221", "Pt -1.799 6.273 54.267", "Si -9.849 5.413 53.706", "Si -1.187 3.741 54.781", "Si -3.072 1.388 53.234", "Si -0.203 3.005 52.305", "Pt -8.267 1.162 46.540", "Pt -5.343 4.371 46.630", "Pt -4.711 0.135 48.034", "Pt -7.572 3.472 48.183", "Si -4.059 2.619 47.614", "Si -6.971 0.981 48.613", "Si -8.882 5.241 47.131", "Si -5.986 0.299 45.995", "Pt -8.250 5.858 49.628", "Pt -5.331 2.437 49.657", "Pt -4.718 4.813 51.172", "Pt -7.556 1.508 51.170", "Si -4.048 0.676 50.689", "Si -7.004 5.727 51.814", "Si -8.858 3.321 50.237", "Si -5.975 5.006 49.131", "Pt -8.235 3.920 52.719", "Pt -5.348 0.528 52.674", "Pt -4.686 2.881 54.221", "Pt -7.573 6.273 54.267", "Si -4.074 5.413 53.706", "Si -6.962 3.741 54.781", "Si -8.847 1.388 53.234", "Si -5.978 3.003 52.306"]}, "notes_on_the_results": {"warnings": ["On some of the other sites r²SCAN's Fermi level reaches a band edge, which limits their shifts."]}, "run_times": ["r²SCAN relaxation in our DFT code, 29 runs (210 to 211 atoms): 252 to 748 s each on 16 vCPUs (AMD EPYC, Intel Xeon).", "search of the dopant's sites with the learned potential PET-MAD (210 atoms): 664 s on 16 vCPUs (Intel Xeon).", "r²SCAN single point in our DFT code, 28 runs (2 to 210 atoms): 3 to 880 s each on 16 vCPUs (AMD EPYC).", "HSE06 single point in our DFT code, 6 runs (210 atoms): 368 to 594 s each on 32 vCPUs (AMD EPYC).", "HSE06 single point in our DFT code, 6 runs (210 atoms): 194 to 266 s each on 16 vCPUs (AMD EPYC).", "r²SCAN relaxation in our DFT code, 4 runs (420 atoms): 622 to 1,291 s each on 32 vCPUs (AMD EPYC).", "r²SCAN single point in our DFT code, 4 runs (420 atoms): 412 to 695 s each on 32 vCPUs (AMD EPYC).", "r²SCAN band edges of a bulk crystal in our DFT code, 2 runs (2 atoms): 5 s each on 16 vCPUs (AMD EPYC).", "HSE06 band edges of a bulk crystal in our DFT code (2 atoms): 7 s on 16 vCPUs (AMD EPYC)."]}